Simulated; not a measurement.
{"material": "amorphous SiO₂/largely crystalline HfO₂ with an oxide layer of Hg, at 10.9×10¹⁴ cations/cm²", "family": "thinner and thicker dipole layers between amorphous silica and largely crystalline hafnia", "design": {"dopant": "Hg", "codopant": null, "share": 50, "cations": 12}, "added_cations_1e14_per_cm2": {"Hg": 10.88}, "method": "Learned potentials made this structure. NEP89 quenched the two films, and PET-MAD relaxed them, and then, with every mass set to 25 u, melted the middle of the stack at 5000 K, held it at 3200 K for 4.5 ps, cooled it to 1400 K in 9 ps and then to 100 K, and relaxed it. r²SCAN at 500 eV (PAW, Γ point, dipole correction) then relaxed it for up to 12 steps, towards 0.12 eV/Å. Atoms tagged 0 stayed where the potentials put them, and those tagged 2 moved as one body. The undoped stacks' and crystalline oxides' values were calculated beforehand in the DFT code, with the same PAW files. A threshold shift is the vacuum step of a blank, which is the same stack with a layer of HfO₂, less this stack's. The blank's layer has as many cations as this one. What HSE06 adds to the blank is taken from a blank with eight. No cell was tested for whether bonds still join the silica to the hafnia.", "check_against_measurements": "At this dose the method failed its check. With La, Al and Y, mean shifts from the blank were 0.37 V off, where predicting no shift gives 0.29, though the three came out in the measured order. From the stack with no layer, which wasn't the check's zero, they were 0.20 V off. The measured values were interpolated or scaled from other doses, and the other elements and quantities are unchecked at this one. No measured shift was compared for Hg.", "limits": "There is no silicon channel, gate metal or fixed charge, and the layer was put at the interface by hand. The potentials have no explicit long-range electrostatics. PET-MAD's energies favour large dipoles more than r²SCAN's do, so it probably exaggerates differences between layers. The slab's free faces can set its gap. The melt's height is fixed by an assumed volume for each oxide, which the added thickness mostly repeats.", "note": "This is one small glass. Its step scatters from glass to glass by 0.6 to 1.2 V, depending on the layer, so only the mean of many is a prediction. A state's shares are as the DFT code divides it among the atoms, and another division would give other shares.", "zero_of_the_shifts": "The blank only adds HfO₂ to HfO₂, which should shift nothing, yet its vacuum step lies 0.41 ± 0.05 V from that of the stack with no layer, for an unknown cause. So the zero of these shifts is unsure by about that much, and those from the blank were mostly more negative than the measured ones.", "left_out_of_the_mean_because": "the gap was under 0.2 eV", "r2SCAN": {"vacuum_step_hafnia_less_silica_eV": -1.492, "slab_gap_eV": 0.103, "highest_filled_state_shares": {"Si": 0.0, "O": 0.87, "Hf": 0.02, "Hg": 0.1}, "lowest_empty_state_shares": {"Si": 0.0, "O": 0.79, "Hf": 0.02, "Hg": 0.18}, "threshold_shift_V": -0.42, "largest_force_left_eV_per_angstrom": 0.12, "dopants": {"Hg": {"effective_coordination_number": 2.39, "oxygen_bond_angstrom": 2.1, "share_of_its_oxygens_on_Si": 0.42, "share_of_its_oxygens_on_Hf": 0.54}}, "Si_O_Si_bridges": 43, "oxygens_on_one_Si": 10, "O_O_bonds": 0}, "structure_from_the_learned_potentials": {"cell_angstrom": [10.5, 10.5, 30.0], "elements": "Si O Si O O O O O O Si O O O O Si Si O Si O Si O O O O Si O Si Si O O Si O O Si Si Si O O O Si O Si O O O Si Si Si Si O O O O O O O O O O O Si Si O O Si O O Si O O O O O O O Hf Hf O O Hf O O O Hf O O Hf O Hf O O Hf O Hf O O Hf Hf O O Hf O O Hf O O O O Hf Hf Hf O O O O O Hf O Hf O O O O O O O O Hf Hf O O O Hf Hf Hf O O O O O O Hf Hf O Hg Hg Hg Hg O Hg O Hg Hg Hg O O Hg O Hg O O Hg O Hg O O O O", "tags": "000101000011010100011110011110011111011001010010000110010001110111100011112121111121212121212111112212112121222211122122222112111221221212221222111111111111111111111111", "positions_angstrom": [[9.522, 5.212, 6.251], [1.116, 10.161, 7.462], [8.882, 2.516, 6.244], [9.766, 7.719, 15.121], [2.77, 6.05, 5.419], [8.255, 2.747, 12.729], [8.828, 3.955, 5.467], [6.67, 3.954, 8.817], [2.35, 8.626, 5.536], [1.227, 9.735, 5.872], [8.357, 7.952, 12.785], [7.353, 5.626, 11.822], [7.623, 1.512, 5.977], [4.391, 8.189, 9.98], [9.323, 7.994, 6.191], [3.432, 4.365, 8.973], [2.025, 3.406, 5.156], [4.542, 7.228, 8.702], [2.175, 1.933, 7.207], [3.308, 0.52, 10.869], [8.866, 1.317, 10.273], [0.539, 1.789, 9.114], [2.819, 1.887, 11.584], [5.944, 7.46, 7.883], [6.15, 8.318, 6.503], [2.955, 9.652, 11.705], [8.585, 6.682, 11.764], [10.083, 7.875, 9.346], [2.744, 0.376, 9.381], [8.635, 5.38, 7.619], [1.447, 2.0, 5.75], [4.903, 0.479, 10.678], [6.468, 2.468, 10.758], [6.115, 10.297, 11.54], [9.976, 2.482, 10.136], [1.941, 3.269, 11.422], [1.71, 0.561, 5.029], [4.315, 3.06, 9.288], [5.459, 8.968, 12.205], [3.375, 7.465, 5.987], [9.518, 6.581, 5.408], [6.72, 2.448, 12.369], [7.717, 8.217, 6.083], [4.294, 5.716, 9.313], [3.365, 7.484, 7.612], [2.111, 4.739, 6.132], [8.326, 8.097, 14.434], [8.258, 4.146, 8.594], [6.875, 0.624, 7.143], [3.033, 4.495, 7.428], [9.944, 7.774, 7.697], [6.483, 0.843, 12.713], [0.381, 2.769, 11.462], [5.924, 9.937, 6.595], [8.842, 2.826, 7.842], [9.793, 9.45, 9.697], [4.935, 7.755, 5.532], [0.576, 4.932, 6.631], [10.242, 9.147, 5.502], [1.03, 7.406, 9.844], [8.506, 10.397, 9.586], [5.859, 2.651, 9.298], [5.98, 1.523, 8.136], [8.907, 7.102, 10.218], [4.047, 8.436, 11.562], [9.23, 3.937, 9.897], [7.26, 9.873, 10.486], [1.67, 0.915, 8.359], [10.326, 1.927, 5.872], [8.086, 10.448, 7.988], [2.164, 4.048, 9.952], [9.868, 5.872, 12.378], [3.652, 7.068, 12.329], [8.269, 1.295, 17.476], [1.432, 4.65, 24.967], [7.122, 0.025, 16.382], [8.437, 6.094, 23.437], [7.081, 3.358, 18.961], [5.62, 4.197, 16.704], [3.343, 7.397, 20.801], [8.328, 3.569, 21.105], [6.69, 0.767, 19.521], [6.68, 2.259, 22.961], [10.147, 2.471, 20.845], [1.425, 2.206, 24.904], [5.269, 9.863, 16.949], [3.18, 3.502, 24.543], [2.411, 9.011, 20.152], [6.682, 3.509, 24.547], [10.323, 9.161, 19.465], [4.935, 9.9, 24.963], [3.298, 2.383, 20.85], [10.179, 7.502, 22.946], [8.369, 4.909, 19.488], [1.656, 3.643, 20.786], [3.144, 6.029, 19.336], [8.538, 10.497, 19.33], [6.594, 2.373, 20.739], [6.685, 10.229, 23.15], [8.438, 9.906, 24.961], [1.433, 0.033, 19.354], [3.185, 4.973, 23.151], [5.021, 8.504, 20.246], [6.621, 7.483, 20.789], [10.181, 10.228, 23.14], [10.228, 1.211, 19.267], [3.18, 2.252, 22.955], [4.875, 3.472, 20.462], [4.935, 0.843, 23.441], [10.185, 8.755, 24.529], [1.432, 0.84, 23.428], [10.174, 2.256, 22.95], [8.012, 9.23, 17.781], [9.069, 3.346, 15.456], [8.424, 6.289, 21.282], [8.433, 2.214, 24.913], [4.935, 6.091, 23.44], [5.655, 3.485, 13.041], [3.186, 8.754, 24.533], [6.695, 7.507, 22.955], [3.188, 7.5, 22.951], [3.187, 10.225, 23.143], [4.929, 4.652, 24.971], [8.442, 4.876, 17.44], [6.483, 1.785, 15.702], [1.434, 7.458, 24.899], [4.879, 1.104, 21.41], [1.225, 5.151, 19.485], [9.951, 7.683, 20.779], [8.444, 7.463, 24.912], [6.684, 4.979, 23.158], [8.571, 1.048, 21.267], [8.433, 0.847, 23.435], [1.434, 6.086, 23.433], [7.374, 3.17, 16.951], [4.928, 2.209, 24.917], [10.07, 6.407, 19.259], [4.94, 7.459, 24.91], [8.434, 4.657, 24.968], [10.184, 4.973, 23.147], [5.01, 6.301, 21.416], [6.69, 8.756, 24.539], [10.18, 3.503, 24.539], [1.436, 9.9, 24.954], [4.444, 4.981, 18.111], [9.253, 4.688, 13.906], [7.061, 6.787, 17.0], [5.459, 6.038, 12.308], [2.246, 4.382, 12.526], [9.52, 1.445, 13.797], [10.12, 3.867, 19.354], [4.701, 10.32, 19.186], [3.904, 0.689, 16.285], [4.184, 2.924, 14.316], [8.157, 8.814, 20.669], [1.389, 1.056, 21.291], [1.511, 6.146, 11.439], [3.026, 1.336, 19.125], [0.186, 3.991, 16.573], [7.934, 9.64, 14.795], [1.355, 6.55, 21.23], [0.663, 0.586, 15.556], [2.729, 2.112, 15.48], [10.177, 8.545, 17.034], [1.388, 10.123, 17.318], [7.174, 7.051, 14.968], [6.893, 6.425, 19.094], [1.721, 4.688, 17.61]]}, "structure_after_r2SCAN": {"cell_angstrom": [10.5, 10.5, 30.0], "elements": "Si O Si O O O O O O Si O O O O Si Si O Si O Si O O O O Si O Si Si O O Si O O Si Si Si O O O Si O Si O O O Si Si Si Si O O O O O O O O O O O Si Si O O Si O O Si O O O O O O O Hf Hf O O Hf O O O Hf O O Hf O Hf O O Hf O Hf O O Hf Hf O O Hf O O Hf O O O O Hf Hf Hf O O O O O Hf O Hf O O O O O O O O Hf Hf O O O Hf Hf Hf O O O O O O Hf Hf O Hg Hg Hg Hg O Hg O Hg Hg Hg O O Hg O Hg O O Hg O Hg O O O O", "tags": "000101000011010100011110011110011111011001010010000110010001110111100011112121111121212121212111112212112121222211122122222112111221221212221222111111111111111111111111", "positions_angstrom": [[9.522, 5.212, 6.251], [1.116, 10.161, 7.462], [8.882, 2.516, 6.244], [9.874, 7.632, 14.99], [2.77, 6.05, 5.419], [8.28, 2.724, 12.682], [8.828, 3.955, 5.467], [6.67, 3.954, 8.817], [2.35, 8.626, 5.536], [1.227, 9.735, 5.872], [8.473, 7.861, 12.666], [7.398, 5.553, 11.748], [7.623, 1.512, 5.977], [4.407, 8.197, 9.977], [9.323, 7.994, 6.191], [3.433, 4.365, 8.968], [2.025, 3.406, 5.156], [4.542, 7.228, 8.702], [2.175, 1.933, 7.207], [3.302, 0.505, 10.874], [8.888, 1.303, 10.278], [0.548, 1.799, 9.109], [2.824, 1.882, 11.584], [5.944, 7.46, 7.883], [6.15, 8.318, 6.503], [2.974, 9.634, 11.717], [8.649, 6.572, 11.662], [10.115, 7.872, 9.326], [2.73, 0.365, 9.391], [8.635, 5.38, 7.619], [1.447, 2.0, 5.75], [4.896, 0.47, 10.673], [6.477, 2.438, 10.729], [6.121, 10.303, 11.516], [9.983, 2.482, 10.128], [1.948, 3.267, 11.41], [1.71, 0.561, 5.029], [4.314, 3.062, 9.288], [5.491, 8.976, 12.21], [3.375, 7.465, 5.987], [9.518, 6.581, 5.408], [6.741, 2.448, 12.328], [7.717, 8.217, 6.083], [4.289, 5.719, 9.321], [3.365, 7.484, 7.612], [2.111, 4.739, 6.132], [8.438, 8.021, 14.286], [8.258, 4.146, 8.594], [6.875, 0.624, 7.143], [3.033, 4.495, 7.428], [9.944, 7.774, 7.697], [6.494, 0.849, 12.688], [0.39, 2.763, 11.459], [5.924, 9.937, 6.595], [8.842, 2.826, 7.842], [9.791, 9.43, 9.713], [4.935, 7.755, 5.532], [0.576, 4.932, 6.631], [10.242, 9.147, 5.502], [1.074, 7.44, 9.825], [8.516, 10.389, 9.578], [5.856, 2.653, 9.28], [5.98, 1.523, 8.136], [8.954, 7.027, 10.138], [4.086, 8.434, 11.562], [9.235, 3.932, 9.894], [7.264, 9.87, 10.473], [1.67, 0.915, 8.359], [10.326, 1.927, 5.872], [8.086, 10.448, 7.988], [2.164, 4.043, 9.944], [9.947, 5.774, 12.259], [3.72, 7.06, 12.332], [8.324, 1.16, 17.132], [1.568, 4.435, 24.659], [7.113, -0.093, 16.131], [8.573, 5.88, 23.129], [7.195, 3.255, 18.652], [5.676, 4.037, 16.392], [3.465, 7.222, 20.519], [8.463, 3.378, 20.787], [6.816, 0.692, 19.149], [6.816, 2.045, 22.653], [10.288, 2.23, 20.536], [1.561, 1.992, 24.596], [5.211, 9.838, 16.629], [3.316, 3.288, 24.235], [2.427, 8.784, 19.9], [6.818, 3.294, 24.239], [10.406, 8.844, 18.961], [5.071, 9.686, 24.655], [3.414, 2.164, 20.557], [10.315, 7.287, 22.638], [8.555, 4.726, 19.22], [1.77, 3.42, 20.515], [3.253, 5.891, 19.019], [8.618, 10.249, 19.134], [6.681, 2.234, 20.461], [6.821, 10.014, 22.842], [8.574, 9.692, 24.653], [1.572, -0.178, 19.007], [3.321, 4.758, 22.843], [5.149, 8.351, 19.985], [6.737, 7.31, 20.533], [10.317, 10.014, 22.832], [10.312, 0.924, 18.971], [3.316, 2.037, 22.648], [4.971, 3.29, 20.186], [5.071, 0.629, 23.133], [10.321, 8.541, 24.221], [1.568, 0.626, 23.121], [10.31, 2.041, 22.642], [7.876, 9.103, 17.562], [9.273, 3.176, 15.299], [8.59, 6.095, 20.96], [8.569, 1.999, 24.605], [5.071, 5.877, 23.132], [5.719, 3.521, 13.002], [3.322, 8.54, 24.226], [6.831, 7.292, 22.647], [3.324, 7.286, 22.643], [3.323, 10.01, 22.835], [5.065, 4.438, 24.663], [8.533, 4.796, 17.077], [6.562, 1.696, 15.413], [1.57, 7.244, 24.591], [5.033, 0.891, 21.071], [1.395, 4.916, 19.225], [10.121, 7.44, 20.486], [8.58, 7.248, 24.604], [6.82, 4.765, 22.85], [8.673, 0.843, 20.965], [8.569, 0.633, 23.127], [1.57, 5.872, 23.125], [7.445, 3.055, 16.652], [5.064, 1.995, 24.609], [10.238, 6.159, 18.959], [5.076, 7.245, 24.602], [8.57, 4.443, 24.66], [10.32, 4.759, 22.839], [5.153, 6.117, 21.088], [6.826, 8.542, 24.231], [10.316, 3.288, 24.231], [1.572, 9.686, 24.646], [4.529, 4.891, 17.766], [9.473, 4.541, 13.757], [7.201, 6.752, 16.843], [5.519, 6.038, 12.218], [2.257, 4.384, 12.511], [9.462, 1.265, 13.65], [10.26, 3.624, 19.02], [4.848, 10.127, 18.868], [3.82, 0.638, 15.971], [4.173, 2.957, 14.17], [8.344, 8.622, 20.423], [1.502, 0.848, 20.958], [1.611, 6.175, 11.38], [3.146, 1.125, 18.823], [0.468, 3.67, 16.346], [8.067, 9.572, 14.606], [1.489, 6.315, 20.926], [0.596, 0.304, 15.388], [2.647, 2.087, 15.198], [10.235, 8.139, 16.943], [1.606, 9.971, 17.008], [7.254, 7.029, 14.84], [7.087, 6.264, 18.832], [1.985, 4.365, 17.396]]}, "run_times": ["melt and quench of 2 cells with the learned potential PET-MAD, 64 runs (168 atoms): 2,185 to 7,542 s each on 4 vCPUs (AMD EPYC, Intel Xeon).", "r²SCAN relaxation, 117 runs (168 atoms): 182 to 1,627 s each on 16 vCPUs (AMD EPYC, Intel Xeon).", "HSE06 single point, 3 runs (168 atoms): 560 to 1,955 s each on 16 vCPUs (AMD EPYC, Intel Xeon)."]}